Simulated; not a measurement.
{"formula": "Ta3VMn4", "space_group": "P4/mmm", "property": "optical response and colour of a metal", "method": {"name": "r²SCAN", "program": "dft", "known_error": "In our tests on 21 metals, its reflectance near 633 nm missed the measured one by 4 percentage points in the median, but by 19 to 28 in copper, TiN and AuAl₂, and in an earlier test by 38 in VN."}, "notes": ["The spectrum is that of independent particles, without local fields or spin–orbit coupling. The free electrons' damping isn't calculated, but taken as 0.1 eV. The transitions between bands are smeared by 0.1 eV, and their lifetimes, which would smooth peaks and dips, are left out.", "A reflectance is a flat surface's at normal incidence, and the colour is that of its mirror reflection in daylight. They and ε are means over polarisations. The film is free-standing and has that mean ε, and the sunlight is AM1.5G. The sphere is far smaller than the wavelength, and a value for a range is a mean over photon energy.", "These are the figures of the magnetic order that is given, and can change much with that order. The plasma energy and colour can be far off if the moments are false.", "The lowest plasmon is taken as the first energy at which ε₁ rises through zero with an ε₂ under 2, or under 5 if that zero is sharp. The strongest peak of energy loss can lie far higher. Over 8 eV ε₁ often grazes zero, so the plasmon can be many eV wide, and another zero could have counted. Its energy hasn't been tested against measurement.", "The remaining notes are on the crystal's structure and ground state.", "r²SCAN can give a metal moments that are too large, or that the real one lacks, and can choose the wrong order."], "structure": {"cell": {"a": 3.043, "c": 12.176}, "sites": [["Ta", "1a", 0, 0, 0], ["Ta", "2g", 0, 0, 0.249], ["V", "1b", 0, 0, 0.5], ["Mn", "2h", 0.5, 0.5, 0.1257], ["Mn", "2h", 0.5, 0.5, 0.3821]], "relaxed_in": "r²SCAN", "starting_structure": "a calculated one from the Alexandria database"}, "values": {"unscreened_plasma_energy_of_free_electrons_eV": 4.13, "least_unscreened_plasma_energy_over_polarisations_eV": 2.81, "polarisation_of_plasmon_and_onset": "across c", "lowest_plasmon_eV": 21.14, "interband_onset_eV": null, "reflectance_percent": {"450 nm": 55, "550 nm": 55, "633 nm": 55, "650 nm": 55}, "permittivity_at_633_nm": {"ε1": 9.8, "ε2": 27}, "interband_ε2": {"0.5 eV": 37, "0.75 eV": 26, "1 eV": 25, "1.25 eV": 33, "1.5 eV": 31, "2 eV": 27, "3 eV": 24, "5 eV": 14}, "colour_CIELAB": {"L*": 79, "a*": 0, "b*": 0, "C*": 0}, "sunlight_absorbed_by_an_opaque_piece_percent": 43, "daylight_through_a_10_nm_film_percent": 15, "width_of_hyperbolic_range_eV": 0.0, "absorption_of_a_small_sphere_in_water_um2_per_um3": {"400 to 700 nm": 8.9, "700 to 1350 nm": 3.7}, "mean_interband_ε2_from_800_to_2500_nm": 29}, "ground_state": {"method": "r²SCAN", "program": "dft", "energy_above_hull_meV_per_atom": 53, "magnetic_order": "ferrimagnetic"}, "notes_on_the_results": {"notes": ["The free electrons' plasma energy is 4.13 eV (4.7 across c and 2.8 along c). The plasmon is given for light polarised across c, where the crystal conducts best. That polarisation's ε₁ first rises through zero at 0.86 eV, but with an ε₂ of 21 that is too damped to count as a plasmon. The lowest zero that is sharp, or has little loss, is the plasmon at 21.14 eV.", "Up to 8 eV, the mean ε₂ of the transitions between bands has a local peak of 34 at 1.4 eV. For light polarised across c, the ε₂ of the transitions between bands is already over 1 at 0.3 eV, the lowest energy that is looked at, so no onset is given. A clear window, in which it stays under 1 just above the plasmon, is looked for only where the plasmon lies under 5 eV.", "The absorption of a small sphere of it in water has no strong, clear peak between 0.5 and 5 eV, but rises to 37 μm² per μm³ by 5 eV. The sphere's plasmon needs ε₁ near −3.5 and a small ε₂.", "From 0.41 eV to 0.86 eV, ε₁ is negative for one polarisation and positive for another, and that is the widest of several such stretches. But to count as hyperbolic it has to be larger in size than ε₂ in both, and no such range is 0.05 eV wide. Within that stretch it comes nearest at 0.75 eV, where ε is −11 + 24i across c and 18 + 40i along c."]}, "run_times": {"this_property": ["r²SCAN single point with independent-particle optics (8 atoms, 768 k-points, 192-point k-mesh for the optics, 135 bands, k·p interpolation between the k-points, spin-polarised): 3.7 min on 4 vCPUs (Intel Xeon)."]}}